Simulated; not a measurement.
{"formula": "Ta4Fe5Zn", "space_group": "P4/mmm", "property": "altermagnetism and spin splitting", "method": {"name": "r²SCAN", "program": "dft", "known_error": "Its classing of a given order agreed with a second analysis for all 137 antiferromagnets in our tests, so it is as sure as the calculated order and structure."}, "notes": ["The values leave out spin–orbit coupling.", "The remaining notes are on the crystal's structure and ground state.", "r²SCAN puts the magnetic metals Cr, Fe and Co too low in energy beside many of their compounds, so one that has been made can seem unstable, most of all where that element is among its competing phases.", "r²SCAN can give a metal moments that are too large, or that the real one lacks, and can choose the wrong order."], "caution": "The crystal's structure or ground state is in some doubt; see the notes after the results.", "values": {"is_altermagnet": false, "largest_spin_moment_within_a_sphere_μB": 1.79}, "structure": {"cell": {"a": 3.065, "c": 14.824}, "sites": [["Ta", "2g", 0, 0, 0.1036], ["Ta", "2g", 0, 0, 0.3116], ["Fe", "1c", 0.5, 0.5, 0], ["Fe", "2h", 0.5, 0.5, 0.2066], ["Fe", "2h", 0.5, 0.5, 0.406], ["Zn", "1b", 0, 0, 0.5]], "relaxed_in": "r²SCAN", "starting_structure": "a guess, made by putting other elements into a known structure and scaling its cell"}, "ground_state": {"method": "r²SCAN", "program": "dft", "energy_above_hull_meV_per_atom": 86, "magnetic_order": "antiferromagnetic"}, "notes_on_the_results": {"notes": ["In the calculated order, spins are opposed in all of the Fe3–Fe3 pairs at 2.79 Å and in all of the Fe2–Fe3 pairs at 2.96 Å. An element's sites are numbered as they come in the structure. The real crystal's pattern can be another.", "It isn't an altermagnet, since a translation takes one spin's atoms to the other's, which makes the two spins' bands the same at every k-point. None of the orders that were searched is one.", "The remaining notes are on the crystal's structure and ground state.", "Against the structure on which the magnetic orders were first compared, the lowest one's relaxation strains the crystal by up to 1.1% and shifts atoms by up to 0.12 Å."]}}